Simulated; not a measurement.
{"formula": "BeCN2", "space_group": "I-42d", "property": "point defect", "of": {"defect": "interstitial N"}, "method": {"name": "HSE06 supercell at one k-point, with the atoms held where r²SCAN left them after a search in PBEsol, and corrected for its size", "program": "VASP 6.6.1, with our DFT code for the band gap and the permittivities, and pydefect 0.10.1 for the correction", "known_error": "This sort of defect wasn't checked systematically, but donors' levels deeper than 0.1 eV were 0.3 eV from measured ones on average, and anion vacancies' 0.5 eV."}, "notes": ["Charges from +1 to −3 were calculated, in a supercell of 128 atoms whose images lie 10.9 Å apart. There, at one mean-value k-point, away from Γ, VASP relaxed 16 defect structures with PBEsol, and then, with r²SCAN, the best at each charge that the defect held. A relaxation stops, often at its first step in the second functional, once it is predicted to gain under 4 meV more in the first or 8 meV in the second, and that gain is counted. One that runs out of steps may have up to 50 meV left. The size correction (after Kumagai and Oba) uses a static permittivity of 5.3 to 9.0 by axis.", "Each charge's spin was chosen at a k-point that splits degenerate levels, and in PBEsol unless another came close there, so a higher one may be the true one. Only its likeliest places were calculated, so a lower one may have been missed. Only the nearest neighbours are listed, so longer bonds may be left out.", "The remaining notes are on the crystal's structure and ground state.", "The gap in r²SCAN is typically 20 to 30% too narrow, by our tests."], "caution": "Some of these results are doubtful; see the notes after them.", "structure": {"cell": {"a": 7.723, "c": 5.052}, "sites": [["Be", "8d", 0.0525, 0.25, 0.125], ["C", "8d", 0.5625, 0.25, 0.125], ["N", "16e", 0.0708, 0.6977, 0.3977]], "relaxed_in": "r²SCAN", "starting_structure": "a guess, made by putting other elements into another crystal's structure, and relaxing or resizing it with learned potentials"}, "values": {"host_band_gap_eV": 5.8, "stable_charges": null, "transition_levels": [{"charges": "+1/0", "above_valence_band_eV": 1.64, "below_conduction_band_eV": 4.16}, {"charges": "0/-1", "above_valence_band_eV": 1.98, "below_conduction_band_eV": 3.83}, {"charges": "-1/-2", "above_valence_band_eV": 4.33, "below_conduction_band_eV": 1.48}, {"charges": "-2/-3", "above_valence_band_eV": 5.34, "below_conduction_band_eV": 0.47}]}, "ground_state": {"method": "r²SCAN", "program": "our DFT code", "energy_above_hull_meV_per_atom": 61, "magnetic_order": "none"}, "notes_on_the_results": {"notes": ["VASP then ran HSE06 on five of the defect's structures and on the perfect cell, with the atoms held. Those are the states that were stable in r²SCAN or might become so, and the hybrid hasn't tested any other charge. The valence-band top is the perfect cell's highest level, moved by r²SCAN's step from its k-point to the true top, and the gap of 5.8 eV is HSE06's by our DFT code.", "The study in r²SCAN has these doubts. A separate search, for the crystal's doping limits, found this defect lower, with a formation energy at the valence-band top of 1.97 eV at a charge of +3 and 1.79 eV at +2. So which charges are stable isn't settled, nor is any level or energy that this undercuts. The hybrid ran only on its structures, so a level beside a charge of +3 and +2 isn't settled here either.", "As the Fermi level rises through the gap, the defect's charge seems to go from +1 to 0, then −1, then −2, then −3. (+1/0) lies 1.64 eV above the valence-band top and 4.16 eV below the conduction-band bottom. (0/−1) lies 1.98 eV above the valence-band top and 3.83 eV below the conduction-band bottom. (−1/−2) lies 4.33 eV above the valence-band top and 1.48 eV below the conduction-band bottom. (−2/−3) lies 5.34 eV above the valence-band top and 0.47 eV below the conduction-band bottom.", "Counting from the valence-band top, the study from r²SCAN's energies, in the same gap, has (+1/0) at 1.61 eV; (0/−1) at 2.00 eV; (−1/−2) at 4.22 eV; (−2/−3) at 5.50 eV.", "At a charge of −3, it has 4 C at 1.61 Å. At a charge of −2, with one unpaired electron and 55% of the atoms' spin on one N, it has 2 C at 1.39 Å. At a charge of −1, it has 1 C at 1.29 Å and 1 Be at 1.64 Å. At a charge of 0, with one unpaired electron and 81% of the atoms' spin on two N, it has 1 C at 1.35 Å, 1 N at 1.45 Å and 1 Be at 1.80 Å. At a charge of +1, it has 1 N at 1.24 Å and 1 C at 1.32 Å, and one Be atom has moved 1.0 Å away from it.", "At a charge of +1, HSE06 leaves a force of 1.1 eV/Å, net of any in the perfect cell, on an atom, so that state might gain up to some tenths of an eV by relaxing.", "In the study in r²SCAN, the last electron at a charge of −3 is bound hardly more deeply, if at all, than one that traps itself in the perfect crystal, which gains 1.07 eV with its self-interaction avoided. So it may belong or pass to the host, and that charge may not be stable. HSE06 often makes so wide a gap too narrow, by a few tenths of an eV or, in the widest, by over 2 eV, so levels may lie further from one edge or both than is given, and one just inside the true gap may be missed.", "The remaining notes are on the crystal's structure and ground state.", "The crystal lies 61 meV per atom above another structure of this formula, one from our own calculations in space group Cmc2_1."]}, "run_times": {"this_property": ["Our DFT code, r²SCAN single point (16 atoms, 81 k-points): 6 s on 4 vCPUs (AMD EPYC).", "Our DFT code, HSE06 single point with band energies (16 atoms, 45 k-points, bands at 3 k-points): 34 s on 16 vCPUs (AMD EPYC).", "Our DFT code, r²SCAN single point with band energies (16 atoms, 6×6×6 k-mesh, bands at 4 k-points): 9 s on 4 vCPUs (AMD EPYC).", "Our DFT code, r²SCAN DFPT Γ-point phonons, permittivity and Born charges with their ground state (16 atoms, 81 k-points, further k-points of its own for the field's response): 21 s on 16 vCPUs (AMD EPYC).", "pydefect, finite-size charge corrections, 23 runs: 2 to 3 s each on 4 vCPUs (AMD EPYC), summing to 59 s.", "Its runs, timed or not, include those on the perfect crystal, and the semilocal search for the defect's structures."]}}